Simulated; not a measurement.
{"formula": "Ba3NF3", "space_group": "P2_1/m", "property": "point defect", "of": {"defect": "Cr on Ba's site", "site_is_one_of": [["Ba", "2e", 0.0831, 0.25, 0.3677], ["Ba", "2e", 0.2247, 0.25, 0.9244], ["Ba", "2e", 0.5933, 0.25, 0.3453]]}, "method": {"name": "r²SCAN supercell at one k-point, searched from several starting structures in PBEsol, corrected for its size, and set against HSE06's band edges", "program": "VASP 6.6.1, with our DFT code for the band edges and the permittivity, and pydefect 0.10.1 for the correction", "known_error": "Twenty-nine levels of Ti to Cu, nearly all in tetrahedral semiconductors, were 0.2 eV from measured ones on average, but both in gaps of over 3.5 eV were 0.8 too high; formation energies were 0.5 eV off for Schottky and Frenkel pairs, nearly all in halides, and a like calculation of neutral oxygen vacancies was 0.8 eV off."}, "notes": ["Charges from +4 to +2 were calculated, in a supercell of 56 atoms whose images lie 11.1 Å apart. There, at one mean-value k-point, away from Γ, VASP relaxed 19 defect structures with PBEsol, and then, with r²SCAN, the best at each charge that the defect held. A relaxation stops, often at its first step in the second functional, once it is predicted to gain under 4 meV more in the first or 8 meV in the second, and that gain is counted. One that runs out of steps may have up to 50 meV left. The size correction (after Kumagai and Oba) uses a static permittivity of 14 to 37 by axis.", "Only the nearest neighbours are listed, so longer bonds may be left out.", "The remaining notes are on the crystal's structure and ground state.", "The gap in r²SCAN is typically 20 to 30% too narrow, by our tests."], "caution": "Some of these results are doubtful; see the notes after them.", "values": {"stable_charges": null, "transition_levels": null, "formation_energy_with_fermi_level_at_valence_band_top_eV": null, "formation_energy_with_fermi_level_in_mid_gap_eV": null}, "structure": {"cell": {"a": 7.602, "b": 4.052, "c": 10.602, "beta": 102.14}, "sites": [["Ba", "2e", 0.0831, 0.25, 0.3677], ["Ba", "2e", 0.2247, 0.25, 0.9244], ["Ba", "2e", 0.5933, 0.25, 0.3453], ["N", "2e", 0.1675, 0.25, 0.657], ["F", "2e", 0.0103, 0.25, 0.108], ["F", "2e", 0.5544, 0.25, 0.0977], ["F", "2e", 0.6478, 0.25, 0.6053]], "relaxed_in": "r²SCAN", "starting_structure": "a calculated one from the Alexandria database"}, "ground_state": {"method": "r²SCAN", "program": "our DFT code", "energy_above_hull_meV_per_atom": 41, "magnetic_order": "none"}, "notes_on_the_results": {"notes": ["The band edges are HSE06's, by our DFT code, 2.3 eV apart. Aligned by the mean electrostatic potential, HSE06's valence-band top lies 0.49 eV below r²SCAN's, and its conduction-band bottom 0.25 eV above r²SCAN's, whose gap is 1.53 eV with the supercell's settings. Unless it is said below, a deep level stays put while those edges move, so its depth changes by that edge's shift.", "The defect's levels aren't settled, since at a charge of +4 and +2 a run didn't finish or didn't settle.", "The study goes on without counting those runs of the defect, so none of the numbers below is settled. As the Fermi level rises through the gap, the defect's charge goes from +3 to +2, then +1, then 0. (+3/+2) lies 0.94 eV above the valence-band top and 1.33 eV below the conduction-band bottom. (+2/+1) lies 1.80 eV above the valence-band top and 0.48 eV below the conduction-band bottom: its electron traps itself on a single Cr (one with 3 N neighbours). That comes from the closed shell's own orbital, counted from the band edge, which avoids the self-interaction that spreads such a carrier. This level moves with that edge, so HSE06's shift is no part of its depth. (+1/0) isn't settled: at a charge of 0, a further electron may well be held like the one before it, but this method can't show by how much. It isn't known whether the defect can turn negative.", "At a charge of +3, with one unpaired electron and 78% of the atoms' spin on one Cr, it has 3 N at 1.72 Å, where Ba had 3 F at 2.69 to 2.85 Å and 3 N at 2.76 to 3.00 Å (of which 3 F are now 3.64 to 3.76 Å away), and lies 1.0 Å off the site, and 3 N atoms have moved 0.7 to 0.8 Å towards the defect's site. At a charge of +2, it has 3 N at 1.74 Å, where Ba had 3 F at 2.69 to 2.85 Å and 3 N at 2.76 to 3.00 Å (of which 3 F are now 3.86 to 3.90 Å away), and lies 1.1 Å off the site, and 3 N atoms have moved 0.7 Å towards the defect's site. At a charge of +1 the defect has the trapped electron. 68% of its orbital is on one Cr. The Cr's 3 bonds to N, of 1.74 Å, lengthen by between 0.02 and 0.07 Å.", "Formation energy, not settled: 2.91 eV with the Fermi level in mid-gap (−0.31 eV at the valence-band top and 4.69 eV or less at the conduction-band bottom), with chemical potentials, counted from the elements at 0 K, of −3.57 eV for Cr and −0.51 eV for Ba, in equilibrium with solid BaF₂ from the Materials Project, solid Ba₂NF from the Materials Project, solid Ba₁₂N₇ from our own calculations and solid Ba₅CrN₅ from the Materials Project. By these energies the crystal can't form from F₂ and N₂ at 1000 K and 1 bar (−1.09 eV for F and −1.03 eV for N), so, of the growths that its competing phases allow, the one that needs the least of those gases is taken, whether or not it is the best. Where the energy is below zero, the defect would form until it had moved the Fermi level. These energies put the crystal 41 meV per atom above its competing phases of other formulas, so it is taken as level with them, which narrows the chemical potentials' range or fixes them.", "At a charge of +3 the defect can capture an electron from the conduction-band bottom, which frees 1.33 eV. Its luminescence isn't settled, since its levels aren't, so these numbers are only for information. The atoms then move, by 3.5 amu^½ Å in mass-weighted distance, and give 0.84 eV to phonons, so the emission peaks at 0.49 eV. Of that relaxation, 0.48 eV is the correction for the cell's size, mostly for the ions' polarisation beyond it. The motion and its forces are only those within the cell. By the forces that set off that motion, the phonons' mean energy is 47 meV, and so the Huang–Rhys factor is 18. That makes the band 0.47 eV wide at half its height in the cold, and 0.55 eV at 300 K. The two states' parabolas cross 0.07 eV up, which is the classical barrier to capture without light. Any error in HSE06's gap passes into these energies.", "At a charge of +4 and +2 at least one starting structure didn't settle, or rearranged the whole cell, and is left out. It didn't settle on every site, so a lower one may have been missed. Where Cr has a partly filled d or f shell, its levels are less sure, since r²SCAN misplaces such a shell."]}, "run_times": {"this_property": ["Our DFT code, r²SCAN single point (14 atoms, 30 k-points): 10 s on 4 vCPUs (Intel Xeon).", "Our DFT code, HSE06 single point with band energies (14 atoms, 30 k-points, bands at 5 k-points): 84 s on 16 vCPUs (AMD EPYC).", "Our DFT code, r²SCAN single point with band energies (14 atoms, 70 k-points, bands at 4 k-points): 17 s on 4 vCPUs (Intel Xeon).", "Our DFT code, r²SCAN DFPT Γ-point phonons, permittivity and Born charges with their ground state (14 atoms, 48 k-points, further k-points of its own for the field's response): 52 s on 16 vCPUs (AMD EPYC).", "pydefect, finite-size charge corrections, 21 runs: 2 to 8 s each on 4 vCPUs (AMD EPYC), summing to 60 s.", "Its runs, timed or not, include those on the perfect crystal, and any on an element, but not those behind its hull of competing phases."]}}